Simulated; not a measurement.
{"formula": "YbP", "space_group": "Fm-3m", "property": "relaxed structure and ground state", "method": {"name": "BEEF-vdW", "program": "VASP 6.6.1", "in_general": "The crystal is relaxed with density functional theory in VASP, a plane-wave PAW code, using BEEF-vdW, a nonlocal van der Waals functional that was trained on molecules, solids and surfaces, with spin. DFT starts from a learned potential's guess (PET-MAD or PET-OMat) where that lies near the starting structure, and from the starting structure too where the guess goes far. A few collinear magnetic orders are tried wherever a moment survives, and the relaxation keeps the starting symmetry unless such an order lowers it. All this is at 0 K, for perfectly ordered crystals, without zero-point energy, spin–orbit coupling or a Hubbard U. VASP gives the energies, forces and stresses, and our own optimiser moves the atoms and the cell, with the stress corrected for the finite cutoff."}, "notes": ["Yb's 4f electrons are in the valence. Functionals often place such levels poorly, and we haven't tested BEEF-vdW on them."], "structure": {"cell": {"a": 5.671}, "sites": [["Yb", "4a", 0, 0, 0], ["P", "4b", 0.5, 0.5, 0.5]], "relaxed_in": "BEEF-vdW", "starting_structure": "a calculated one from the Materials Project", "before_relaxation": {"space_group": "Fm-3m", "cell": {"a": 5.8}, "sites": [["Yb", "4a", 0, 0, 0], ["P", "4b", 0.5, 0.5, 0.5]]}}, "values": {"volume_Å3_per_atom": 22.79, "density_g_per_cm3": 7.43, "formation_energy_eV_per_atom": -1.132, "band_gap_eV": 0.0, "magnetic_order": "none"}, "notes_on_the_results": {"notes": ["Relaxed YbP: space group Fm-3m, 2 atoms in the primitive cell, 22.79 Å³ per atom, 7.43 g/cm³", "Neighbours: Yb has 6 P at 2.84 Å [YbP₆ octahedron]. P has 6 Yb at 2.84 Å.", "Formation energy: −1.132 eV per atom, from fcc Yb (space group Fm-3m) and black P (space group Cmce; measured enthalpies usually start from red P or else from white P, which lies higher).", "Magnetism: no moments. No lower state came from starting with parallel spins. The first, coarse run had moments, which died in the relaxation.", "Band gap (BEEF-vdW): none, so it is a metal. The density of states at the Fermi level, averaged over about 0.1 eV, is 1.55 per eV per atom."]}, "run_times": {"this_calculation": ["VASP, BEEF-vdW single point, 3 runs (2 atoms, light settings): from 14 s (5×5×5 k-mesh, spin-polarised) to 29 s (1,024 k-points, spin-polarised) on 16 vCPUs, summing to 60 s.", "The learned potential PET-OMat, finite-difference Hessian to precondition DFT's relaxation, 3 runs (2 atoms): 9 to 10 s each on 4 vCPUs (AMD EPYC), summing to 28 s.", "VASP, BEEF-vdW relaxation, 3 runs (2 atoms): from 68 s (13×13×13 k-mesh, 3 steps) to 3.4 min (1,024 k-points, spin-polarised, 5 steps) on 16 vCPUs, summing to 7.0 min.", "VASP, BEEF-vdW single point with band energies (2 atoms, 1,024 k-points, bands at 96 k-points): 40 s on 16 vCPUs (AMD EPYC).", "Together these used 2.3 vCPU-hours."]}}